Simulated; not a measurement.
{"formula": "Cs3NiF7", "space_group": "P4/mbm", "property": "phonon spectrum", "method": {"name": "harmonic phonons by finite displacements in r²SCAN+U", "program": "The DFT code for the forces and phonopy 4.13 for the interpolation, with our own scripts for the force constants and sums", "known_error": "In our tests of r²SCAN on insulators without moments, the highest optical frequency at Γ, without any longitudinal shift, was typically 1.3% from the measured one (91 crystals) and the entropy at 298 K 1.2% (62), with nine in ten within about 6 and 4%, but one soft polar mode was 30% too low."}, "notes": ["The force constants are from frozen waves at 6 distinct wavevectors, on a superlattice that is at least 12 Å across.", "The LO–TO splitting is from Born charges and ε∞ found by perturbation theory with r²SCAN+U.", "The optical frequencies at Γ are without the shift of the longitudinal modes.", "The sums over the modes are given whether or not the crystal survives to each temperature, and leave out anharmonicity and thermal expansion.", "An instability between the calculated wavevectors could be missed, as could a weak one to a uniform strain.", "The Debye temperature is that of a Debye spectrum with the same mean frequency, and can lie far from the usual one, which rests on the sound waves.", "The dispersion's lines are in the reciprocal axes of the conventional cell, and run from Γ up to the wave that doubles the primitive cell. A point with * is interpolated, which is least sure for the lowest branches, and can make a real mode imaginary. At ζ = 0 the longitudinal modes have their shift for that direction.", "The remaining notes are on the crystal's structure and ground state.", "In a compound of low-spin Fe, Co or Ni without moments, the gap in r²SCAN+U can be too wide as well as too narrow."], "values": {"has_imaginary_modes": false, "highest_frequency_cm-1": 665, "optical_frequencies_at_gamma_cm-1": [43, 43, 48, 50, 53, 53, 54, 56, 62, 62, 66, 66, 66, 76, 83, 83, 84, 84, 86, 88, 90, 91, 91, 92, 92, 94, 95, 98, 108, 132, 132, 172, 172, 247, 247, 252, 252, 257, 258, 294, 295, 295, 295, 295, 302, 342, 342, 346, 346, 351, 351, 520, 520, 521, 524, 571, 572, 633, 635, 635, 635, 655, 655], "highest_longitudinal_frequency_at_gamma_cm-1": 662, "frequencies_at_zone_boundary_cm-1": {"M": [14, 14, 36, 36, 43, 43, 45, 45, 57, 57, 59, 59, 66, 66, 69, 69, 78, 78, 83, 83, 89, 89, 89, 89, 91, 91, 98, 98, 102, 102, 102, 102, 133, 133, 183, 183, 247, 247, 252, 252, 258, 258, 294, 294, 295, 295, 295, 295, 344, 344, 347, 347, 351, 351, 520, 520, 522, 522, 571, 571, 634, 634, 635, 635, 665, 665], "A": [30, 30, 42, 42, 47, 47, 50, 50, 54, 54, 60, 60, 61, 61, 73, 73, 74, 74, 85, 85, 89, 89, 92, 92, 93, 93, 96, 96, 101, 101, 134, 134, 146, 146, 174, 174, 247, 247, 252, 252, 259, 259, 291, 291, 294, 294, 302, 302, 343, 343, 345, 345, 354, 354, 521, 521, 522, 522, 571, 571, 632, 632, 646, 646, 654, 654], "X": [33, 33, 35, 35, 38, 38, 50, 50, 54, 54, 58, 58, 65, 65, 66, 66, 78, 78, 83, 83, 86, 86, 88, 88, 91, 91, 97, 97, 99, 99, 103, 103, 152, 152, 172, 172, 247, 247, 252, 252, 257, 257, 294, 294, 295, 295, 297, 297, 344, 344, 345, 345, 351, 351, 520, 520, 522, 522, 571, 571, 634, 634, 645, 645, 659, 659], "R": [38, 38, 42, 42, 44, 44, 49, 49, 52, 52, 62, 62, 64, 64, 73, 73, 76, 76, 85, 85, 88, 88, 89, 89, 90, 90, 95, 95, 103, 103, 147, 147, 152, 152, 160, 160, 247, 247, 252, 252, 259, 259, 291, 291, 297, 297, 302, 302, 344, 344, 345, 345, 354, 354, 521, 521, 522, 522, 571, 571, 637, 637, 648, 648, 648, 648], "Z": [39, 39, 41, 42, 42, 45, 45, 50, 53, 53, 57, 59, 65, 69, 69, 72, 77, 77, 81, 83, 84, 88, 88, 89, 94, 94, 95, 95, 107, 109, 133, 133, 142, 157, 171, 171, 247, 247, 252, 252, 258, 260, 291, 295, 296, 302, 302, 303, 343, 343, 344, 344, 351, 356, 520, 522, 522, 523, 571, 572, 632, 632, 637, 648, 648, 664]}, "dispersion_cm-1": {"(ζ, 0, 0)": {"ζ = 0": [0, 0, 0, 43, 45, 48, 50, 53, 54, 55, 56, 63, 64, 66, 67, 67, 76, 83, 83, 84, 85, 86, 88, 90, 91, 92, 92, 94, 95, 98, 102, 108, 132, 163, 172, 181, 247, 247, 252, 252, 257, 258, 294, 295, 295, 295, 295, 302, 342, 342, 346, 347, 351, 351, 520, 520, 521, 524, 571, 572, 633, 635, 635, 654, 655, 661], "ζ = 1/4*": [18, 18, 25, 41, 42, 45, 47, 51, 53, 56, 56, 61, 64, 66, 66, 72, 73, 81, 83, 83, 85, 87, 87, 90, 91, 92, 94, 95, 97, 99, 102, 106, 138, 162, 172, 177, 247, 247, 252, 252, 257, 258, 294, 294, 295, 295, 295, 300, 343, 343, 346, 346, 351, 351, 520, 520, 521, 523, 571, 571, 633, 635, 638, 651, 656, 661], "ζ = 1/2": [33, 33, 35, 35, 38, 38, 50, 50, 54, 54, 58, 58, 65, 65, 66, 66, 78, 78, 83, 83, 86, 86, 88, 88, 91, 91, 97, 97, 99, 99, 103, 103, 152, 152, 172, 172, 247, 247, 252, 252, 257, 257, 294, 294, 295, 295, 297, 297, 344, 344, 345, 345, 351, 351, 520, 520, 522, 522, 571, 571, 634, 634, 645, 645, 659, 659]}, "(ζ, ζ, 0)": {"ζ = 0": [0, 0, 0, 43, 45, 48, 50, 53, 54, 55, 56, 63, 64, 66, 67, 67, 76, 83, 83, 84, 85, 86, 88, 90, 91, 92, 92, 94, 95, 98, 102, 108, 132, 163, 172, 181, 247, 247, 252, 252, 257, 258, 294, 295, 295, 295, 295, 302, 342, 342, 346, 347, 351, 351, 520, 520, 521, 524, 571, 572, 633, 635, 635, 654, 655, 661], "ζ = 1/4*": [12, 25, 32, 40, 41, 44, 47, 49, 54, 55, 56, 60, 61, 67, 68, 74, 76, 77, 83, 83, 86, 87, 91, 91, 91, 92, 93, 96, 98, 99, 103, 105, 133, 156, 173, 182, 247, 247, 252, 252, 257, 258, 294, 295, 295, 295, 295, 298, 343, 344, 346, 347, 351, 351, 520, 520, 521, 524, 571, 571, 633, 635, 635, 646, 660, 663], "ζ = 1/2": [14, 14, 36, 36, 43, 43, 45, 45, 57, 57, 59, 59, 66, 66, 69, 69, 78, 78, 83, 83, 89, 89, 89, 89, 91, 91, 98, 98, 102, 102, 102, 102, 133, 133, 183, 183, 247, 247, 252, 252, 258, 258, 294, 294, 295, 295, 295, 295, 344, 344, 347, 347, 351, 351, 520, 520, 522, 522, 571, 571, 634, 634, 635, 635, 665, 665]}, "(0, 0, ζ)": {"ζ = 0": [0, 0, 0, 43, 43, 48, 50, 53, 53, 55, 59, 63, 63, 66, 67, 67, 76, 83, 83, 84, 84, 86, 88, 90, 91, 91, 92, 92, 95, 98, 99, 132, 132, 161, 172, 172, 247, 247, 252, 252, 257, 258, 294, 295, 295, 295, 295, 302, 342, 342, 346, 346, 351, 352, 520, 520, 521, 524, 571, 572, 635, 635, 635, 655, 655, 662], "ζ = 1/4*": [24, 24, 42, 45, 45, 46, 48, 48, 49, 57, 57, 58, 62, 69, 69, 71, 77, 80, 80, 80, 85, 86, 86, 89, 91, 91, 95, 95, 103, 107, 122, 132, 132, 158, 171, 171, 247, 247, 252, 252, 257, 259, 292, 295, 295, 299, 299, 303, 342, 342, 345, 345, 352, 354, 521, 521, 521, 524, 571, 572, 634, 634, 636, 652, 652, 663], "ζ = 1/2": [39, 39, 41, 42, 42, 45, 45, 50, 53, 53, 57, 59, 65, 69, 69, 72, 77, 77, 81, 83, 84, 88, 88, 89, 94, 94, 95, 95, 107, 109, 133, 133, 142, 157, 171, 171, 247, 247, 252, 252, 258, 260, 291, 295, 296, 302, 302, 303, 343, 343, 344, 344, 351, 356, 520, 522, 522, 523, 571, 572, 632, 632, 637, 648, 648, 664]}}, "density_of_states": {"bin_width_cm-1": 40, "percent_of_modes": [5, 22, 20, 5, 3, 0, 9, 9, 9, 0, 0, 0, 0, 6, 3, 4, 5]}, "mean_frequency_cm-1": 234, "mean_frequency_by_element_cm-1": {"Cs": 62, "Ni": 395, "F": 284}, "debye_temperature_of_the_mean_frequency_K": 448, "widest_gap_cm-1": 164, "branch_groups": [{"branches": 36, "range_cm-1": [0, 183], "kinetic_energy_percent": {"Cs": 50, "F": 44}}, {"branches": 6, "range_cm-1": [247, 260], "kinetic_energy_percent": {"F": 100}}, {"branches": 6, "range_cm-1": [291, 303], "kinetic_energy_percent": {"F": 100}}, {"branches": 6, "range_cm-1": [342, 356], "kinetic_energy_percent": {"F": 82, "Ni": 18}}, {"branches": 4, "range_cm-1": [520, 524], "kinetic_energy_percent": {"F": 100}}, {"branches": 2, "range_cm-1": [571, 572], "kinetic_energy_percent": {"F": 100}}, {"branches": 6, "range_cm-1": [632, 665], "kinetic_energy_percent": {"F": 53, "Ni": 47}}], "zero_point_energy_meV_per_atom": 43.5, "vibrational_free_energy_meV_per_atom": {"50 K": 42, "100 K": 37, "200 K": 16, "298 K": -15, "600 K": -148, "1000 K": -382}, "vibrational_entropy_J_per_K_mol_atoms": {"50 K": 6.3, "100 K": 14.2, "200 K": 25.6, "298 K": 33.8, "600 K": 49.8, "1000 K": 62.2}, "isochoric_heat_capacity_J_per_K_mol_atoms": {"50 K": 8.9, "100 K": 13.9, "200 K": 19.1, "298 K": 21.5, "600 K": 23.9, "1000 K": 24.6}, "isochoric_specific_heat_at_298_K_J_per_g_K": 0.401, "mean_on_site_force_constant_N_per_m": {"Cs": 35, "Ni": 764, "F": 127}, "rms_displacement_along_one_axis_at_298_K_Å": {"Cs": 0.154, "Ni": 0.115, "F": 0.165}, "rms_displacement_along_one_axis_at_0_K_Å": {"Cs": 0.049, "Ni": 0.043, "F": 0.073}, "rms_displacement_by_axis_at_298_K_Å": {"Cs": {"c": 0.14, "perpendicular to c": 0.16}, "Ni": {"c": 0.105, "perpendicular to c": 0.12}, "F": {"c": 0.153, "perpendicular to c": 0.171}}}, "structure": {"cell": {"a": 8.281, "c": 6.197}, "sites": [["Cs", "2a", 0, 0, 0], ["Cs", "4h", 0.1915, 0.6915, 0.5], ["Ni", "2d", 0, 0.5, 0], ["F", "2b", 0, 0, 0.5], ["F", "4g", 0.1519, 0.6519, 0], ["F", "8k", 0.3927, 0.8927, 0.2039]], "relaxed_in": "r²SCAN+U (U = 2.4 eV on Ni)", "starting_structure": "a measured one from the Crystallography Open Database"}, "ground_state": {"method": "r²SCAN+U", "program": "dft", "energy_above_hull_meV_per_atom": 0, "magnetic_order": "none"}, "notes_on_the_results": {"notes": ["The zone's boundary is listed only where a wave doubles the cell. The softest mode there has 80% of its kinetic energy on Cs and 20% on F, and moves the atoms mostly perpendicular to c. Cs moves furthest."]}, "run_times": {"this_property": ["r²SCAN+U single point (22 atoms, 64 k-points): 16 s on 4 vCPUs (AMD EPYC).", "r²SCAN+U single point, 52 runs: from 10 s (22 atoms, 64 k-points) to 72 s (44 atoms, 32 k-points) on 16 vCPUs, summing to 32 min.", "r²SCAN+U DFPT permittivity and Born charges with their ground state (22 atoms, 54 k-points, further k-points of its own for the field's response): 30 s on 16 vCPUs (Intel Xeon).", "phonopy, phonon spectrum and thermal properties from given force constants (22 atoms): 5 s on 4 vCPUs (Intel Xeon).", "phonopy, phonon density of states from given force constants (22 atoms): 2 s on 4 vCPUs (Intel Xeon).", "phonopy, phonon dispersion from given force constants (22 atoms): 2 s on 4 vCPUs (Intel Xeon).", "Together these used 8.8 vCPU-hours."]}}